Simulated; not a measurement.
{"formula": "SrMg2SnGe", "space_group": "I4mm", "property": "relaxed structure and formation energy", "method": {"name": "r²SCAN", "program": "dft", "known_error": "On alloys and other crystals with few anions or none in our tests, it missed measured formation enthalpies by 0.05 eV per atom and volumes by 1.5% on average. Its competing phases and elements may have used any of our builds. Put on one zero, their energies agreed within 0.13 meV per atom in nine of ten, but about one magnetic run in fifty ended in another state."}, "notes": ["A learned potential took the relaxation's first steps, and DFT finished it. No distortion of lower symmetry was looked for, except any that an order of spins or orbitals brings, so the crystal may be unstable against one.", "The values with spin–orbit coupling rest on a further run, with no atom moved. All the others leave it out.", "The hull is built from a list of measured and predicted phases of these elements, in the same method. Most of those were relaxed by a learned potential and then loosely by DFT, which in a few left the potential's cell as it was.", "The states at the Fermi level are averaged over about 0.1 eV.", "Our list of phases has no other structure of this formula, so none was compared.", "r²SCAN puts grey tin, the reference for Sn, about 0.1 eV per atom too far below white tin, the metal (against the real difference in Mehl et al., arXiv:2010.07168). So a metal's formation energy can be about 0.1 eV too high for each Sn atom, as our fit to measured intermetallics also finds, with a wide scatter. That changes its energy above the hull only where elemental Sn is a competing phase."], "values": {"formation_energy_eV_per_atom": -0.506, "energy_above_hull_meV_per_atom": 23, "cohesive_energy_eV_per_atom": 2.98, "band_gap_eV": 0.0, "states_at_fermi_level_per_eV_per_atom": 0.24, "unenhanced_sommerfeld_coefficient_mJ_per_K2_per_mol_of_atoms": 0.58, "density_g_per_cm3": 4.23, "volume_Å3_per_atom": 25.72, "magnetic_order": "none", "formation_energy_with_spin_orbit_eV_per_atom": -0.507, "band_gap_with_spin_orbit_eV": 0.0, "states_at_fermi_level_with_spin_orbit_per_eV_per_atom": 0.25, "dimensions_of_bonding": 3, "is_polar": true, "nearest_neighbours_Å": {"Sn–Ge": 2.74, "Mg–Ge": 2.76, "Sr–Sn": 3.55}, "neighbours": {"Sr": "4 Sn at 3.55 Å, 4 Ge at 3.58 Å and 8 Mg (4 at 3.72 and 4 at 3.83 Å)", "Mg": "2 Ge at 2.76 Å, 2 Sn at 2.89 Å, 4 Mg at 3.29 Å and 4 Sr (2 at 3.72 and 2 at 3.83 Å)", "Sn": "1 Ge at 2.74 Å, 4 Mg at 2.89 Å and 4 Sr at 3.55 Å", "Ge": "1 Sn at 2.74 Å, 4 Mg at 2.76 Å and 4 Sr at 3.58 Å"}, "lowest_mixture_of_other_formulas": [{"formula": "Mg2Ge", "space_group": "Fm-3m", "share_of_atoms": 0.6, "formation_energy_eV_per_atom": -0.351, "structure_is_from": "the Materials Project"}, {"formula": "SrSn", "space_group": "Cmcm", "share_of_atoms": 0.4, "formation_energy_eV_per_atom": -0.795, "structure_is_from": "the Materials Project"}], "energy_above_that_mixture_meV_per_atom": 23}, "structure": {"cell": {"a": 4.65, "c": 11.895}, "sites": [["Sr", "2a", 0, 0, 0], ["Mg", "4b", 0, 0.5, 0.2437], ["Sn", "2a", 0, 0, 0.3884], ["Ge", "2a", 0, 0, 0.6188]], "relaxed_in": "r²SCAN", "before_relaxation": {"source": "a calculated one from the Open Quantum Materials Database", "space_group": "I4mm", "cell": {"a": 4.642, "c": 12.108}, "sites": [["Sr", "2a", 0, 0, 0], ["Mg", "4b", 0, 0.5, 0.2414], ["Sn", "2a", 0, 0, 0.3873], ["Ge", "2a", 0, 0, 0.6155]]}}, "notes_on_the_results": {"notes": ["The formation energy is relative to fcc Sr (ferromagnetic in r²SCAN, unlike the real metal; the moments lower that metal by about 8 meV per Sr atom), hcp Mg, grey Sn and diamond Ge.", "No moments survive from a start with parallel spins.", "Its electrons could fill whole bands, but these overlap the next by at least 1.06 eV."]}, "run_times": {"relaxation_and_ground_state": ["The learned potential PET-MAD, first guess at the structure, which DFT may not use (5 atoms): 13 s on 4 vCPUs (Intel Xeon).", "r²SCAN single point, 4 runs (5 atoms): from 6 s (243 k-points, light settings) to 12 s (864 k-points) on 4 vCPUs (AMD EPYC), summing to 33 s.", "r²SCAN relaxation (5 atoms, 288 k-points, 6 steps): 14 s on 4 vCPUs (AMD EPYC).", "r²SCAN single point with band energies (5 atoms, 400 k-points, bands at 153 k-points): 18 s on 4 vCPUs (AMD EPYC).", "r²SCAN single point with density of states (5 atoms, 147 k-points, 1,176-point k-mesh for the density of states): 13 s on 4 vCPUs (AMD EPYC).", "r²SCAN+SOC single point with density of states (5 atoms, 147 k-points, 1,176-point k-mesh for the density of states): 10 s on 16 vCPUs (AMD EPYC).", "Together these used 8.7 vCPU-minutes."]}}